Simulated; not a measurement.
{"formula": "Mg6In2N", "space_group": "Fm-3m", "property": "electric field gradients and quadrupole couplings", "method": {"name": "r²SCAN", "program": "dft", "known_error": "In our tests on 74 crystals, 83 quadrupole couplings of various elements lay typically 10% from the measured ones, and within 25% four times in five, though small ones can be far off."}, "notes": ["The gradients are for atoms at rest. Vzz is the tensor's principal value of largest size. A coupling is the size of eQVzz/h, for the isotope's tabulated quadrupole moment Q (Stone, IAEA, INDC(NDS)-0833, 2021).", "Spin–orbit coupling is left out, which can move the gradients at and beside In. In our tests it moved some heavy elements' by next to nothing, and Bi's in Bi₂Se₃ by over half."], "values": {"sites": {"Mg": {"Vzz_1e21_V_per_m2": -1.82, "asymmetry": 0.0, "Vzz_axis": "along ⟨100⟩ (towards a neighbouring N)", "isotope": "25Mg", "quadrupole_coupling_size_MHz": 8.73, "highest_NQR_line_MHz": 2.62}, "In": {"Vzz_1e21_V_per_m2": 0.0}, "N": {"Vzz_1e21_V_per_m2": 0.0}}}, "structure": {"cell": {"a": 8.832}, "sites": [["Mg", "24e", 0.244, 0, 0], ["In", "8c", 0.25, 0.25, 0.25], ["N", "4a", 0, 0, 0]], "relaxed_in": "r²SCAN", "starting_structure": "a calculated one from the Alexandria database"}, "ground_state": {"method": "r²SCAN", "program": "dft", "energy_above_hull_meV_per_atom": 38, "magnetic_order": "none"}, "notes_on_the_results": {"notes": ["Among the atoms of Mg, Vzz lies along 3 different directions."]}, "run_times": {"this_property": ["r²SCAN single point with electric field gradients, 2 runs (9 atoms): 8 s (10×10×10 k-mesh) and 11 s (13×13×13 k-mesh) on 4 vCPUs (AMD EPYC)."]}}